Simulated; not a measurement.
{"material": "amorphous Si₂₃Ge₁₁Te₆₆", "nominal_atomic_percent": {"Ge": 11.0, "Si": 23.0, "Te": 66.0}, "how_its_cells_were_made": "A learned potential (a NEP) cooled 6 melts of about 100 atoms (starting temperature 1200 K) at 0.7 K/ps, under 0.3 GPa, and another, PET-MAD, annealed them. VASP, in r²SCAN+rVV10 without spin, then relaxed each glass's atoms and volume at 0 K. The melts were cooled under a load, which was chosen to bring six trial glasses near their measured densities. So fast a quench leaves more disorder than a real glass has, and the composition may really crystallise or unmix.", "cell": "Number 5 of 6. One cell's values scatter about the glass's.", "atoms_in_the_cell": {"Ge": 11, "Si": 23, "Te": 66}, "structure": {"method": "A learned potential's quench, last relaxed in r²SCAN+rVV10 by our DFT code.", "cubic_cell_side_angstrom": 15.292, "positions_angstrom": {"Ge": [[6.3, 13.81, 2.67], [12.78, 10.67, 3.45], [14.34, 3.87, 11.22], [14.39, 3.58, 6.87], [10.96, 11.94, 9.48], [11.82, 1.5, 8.86], [13.53, 9.9, 1.15], [3.46, 14.85, 12.81], [0.0, 1.94, 3.14], [1.37, 3.97, 2.98], [3.48, 7.46, 12.47]], "Si": [[14.32, 2.25, 15.02], [1.59, 1.62, 7.17], [12.25, 2.46, 0.86], [0.74, 10.34, 13.32], [5.39, 4.4, 2.8], [4.7, 2.67, 7.55], [1.49, 9.11, 10.1], [10.53, 8.19, 2.37], [8.65, 6.22, 9.88], [2.33, 11.8, 12.42], [6.93, 3.88, 4.52], [8.88, 9.29, 11.61], [2.79, 9.88, 6.53], [5.71, 11.37, 5.25], [4.2, 11.33, 3.46], [14.04, 7.2, 3.62], [5.47, 7.38, 5.27], [0.27, 4.12, 14.37], [8.88, 4.74, 1.53], [10.07, 0.29, 13.72], [11.97, 12.9, 6.59], [6.78, 0.34, 13.32], [11.85, 5.12, 8.6]], "Te": [[7.41, 13.21, 4.98], [4.38, 6.7, 3.08], [13.21, 13.09, 8.81], [0.54, 5.8, 4.74], [13.38, 13.01, 4.48], [14.63, 9.61, 11.37], [15.0, 1.64, 8.83], [14.14, 1.35, 12.68], [3.89, 12.58, 14.16], [0.7, 10.04, 7.91], [11.46, 3.67, 10.66], [13.92, 9.15, 5.22], [13.97, 5.68, 13.26], [6.59, 4.16, 0.55], [2.12, 8.56, 14.45], [10.83, 15.04, 5.93], [5.66, 15.23, 11.16], [7.11, 5.7, 6.2], [5.19, 10.01, 1.59], [0.85, 0.37, 5.05], [10.9, 10.8, 11.87], [7.12, 9.28, 5.3], [11.59, 3.36, 6.79], [2.09, 10.11, 4.1], [1.83, 3.14, 12.57], [6.44, 7.34, 9.43], [4.3, 11.74, 7.28], [12.76, 2.5, 3.34], [7.1, 11.94, 1.01], [3.64, 10.18, 10.93], [9.22, 3.35, 3.61], [3.62, 2.64, 3.19], [5.37, 4.06, 9.59], [8.41, 13.69, 13.84], [7.02, 10.01, 13.24], [4.99, 0.77, 15.09], [10.38, 7.1, 8.25], [8.14, 3.74, 9.77], [11.2, 0.18, 0.66], [10.2, 10.44, 3.56], [2.11, 6.69, 10.36], [6.98, 0.87, 1.8], [3.73, 13.73, 2.98], [0.41, 0.55, 0.99], [2.59, 3.93, 6.87], [15.05, 7.83, 1.41], [6.33, 1.8, 5.82], [11.68, 6.3, 3.61], [14.22, 5.84, 8.39], [1.5, 13.79, 11.19], [5.9, 7.59, 13.68], [1.84, 5.17, 0.74], [3.59, 0.47, 8.23], [14.71, 11.71, 14.99], [3.99, 4.81, 13.1], [10.35, 10.98, 7.07], [9.2, 0.43, 8.19], [9.57, 6.9, 12.15], [11.63, 15.12, 11.72], [9.28, 13.88, 10.35], [11.37, 8.88, 0.09], [3.66, 7.58, 7.02], [8.29, 7.18, 1.84], [7.92, 9.71, 9.31], [8.51, 2.21, 13.31], [10.94, 4.47, 15.28]]}}, "density": {"method": "The volume that VASP's r²SCAN+rVV10 gave after the learned potential's quench.", "known_error": "It was about 4% under the measured density in 32 chalcogenide glasses and films.", "g_per_cm3": 4.58}, "thermal_conductivity": {"method": "Calculated by the harmonic theory of Allen and Feldman, in r²SCAN+rVV10 without spin, by our plane-wave PAW DFT code. That relaxed the cell's atoms again at its volume, to 0.003 eV/Å, and found its force constants by perturbation theory, at 300 eV and Γ. They were interpolated to 4×4×4 wavevectors. The long-ranged forces of the Born charges are left out in this cell, where the filled and empty levels at that k-point, which may be a defect's, lie within 0.5 eV, and the levels there are smeared by 0.05 eV. A mode's diffusivity sums its couplings to the others by the heat flux, and we gave that sum's delta function a Gaussian's standard deviation of 0.32 meV, which is four spacings of the lower half of the modes. The modes have Bose–Einstein statistics, and the structure is frozen at every temperature. Anharmonicity, the long free paths of sound waves, any electrons' heat and a film's interfaces are left out.", "known_error": "It usually reads low, and it failed its check on changes. For about 35 chalcogenide glasses and films at room temperature, it gave a median of about 0.75 of the measured value, and 0.6 to 1.15 for eight in ten. Most bulk selenides read about 0.7, as did Ge₂Sb₂Te₅, the best-measured film, while one laboratory's films and two Te-rich glasses mostly read high. It followed the changes among bulk Ge–Ga–Se glasses, but among like tellurides it did worse than assuming none. Other temperatures are unchecked, and many such glasses soften or crystallise below 600 K.", "cautions": ["Some of these results are doubtful; see the notes after them."], "at_300_k_w_per_m_k": 0.11, "along_x_y_and_z_at_300_k_w_per_m_k": [0.123, 0.0907, 0.116], "by_temperature_w_per_m_k": {"100 K": 0.103, "150 K": 0.107, "200 K": 0.108, "250 K": 0.109, "300 K": 0.11, "400 K": 0.111, "500 K": 0.111, "600 K": 0.111}, "notes_on_the_results": {"cautions": ["In this cell, some interpolated modes away from Γ are imaginary, and are left out."]}}, "run_times": ["r²SCAN+rVV10 relaxation, perturbation theory and Allen–Feldman sums in our DFT code (100 atoms): 2,749 s on 16 vCPUs (AMD EPYC)."]}